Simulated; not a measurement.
{"formula": "Ba2Pt3Zn6", "space_group": "P-62m", "property": "orbital make-up of the electronic states", "method": {"name": "r²SCAN, with Löwdin's projections of the states", "program": "our DFT code", "known_error": "In our tests on 61 crystals, our DFT code and VASP agreed within 0.05 eV on a centre and 1 point on a share nine times in ten, but another choice of orbitals often changes a share by 10 to 60% of itself, and typically moves a centre by 0.1 eV, or by 0.3 for an early metal's d and 0.7 for a metal's p."}, "notes": ["Our DFT code projects the states on free atoms' orbitals, made orthogonal by Löwdin's method, and our own script averages over energy, so counts and shares are approximate.", "A shell's centre is the mean energy of the middle 80% of its filled states, over all its element's atoms, and its marks are the means around their 10% and 90% points. Its count includes its share of the bonds, so a formally empty shell has one too.", "In our tests against measurement (in arXiv:1505.05245 and arXiv:2007.11150), r²SCAN put the d states of Zn and Cd 1.6 to 3.2 eV too high.", "Energies are from the Fermi level, and states are counted down to −12 eV, or −17 for Ba 5p and Zn 3d. A shell may have gaps between its marks, so its centre is a mean and needn't be a level. Weight in a distant band can pull a mark far out, and the centre too.", "Densities of states are of both spins, and are converged to about 5%, except beside narrow peaks and in dips. Those at the Fermi level are averaged over about 0.1 eV, so beside a steep edge they take in its tail.", "The empty d shell of Ba is projected on for the shares, and not for the counts.", "The d shell of Ba is wide enough to take in part of the neighbours' states, so its weight at the Fermi level can be too high.", "These states are calculated without spin–orbit coupling, which would split Ba 5p and Pt 5d."], "caution": "Some of these results are doubtful; see the notes after them.", "structure": {"cell": {"a": 7.89, "c": 4.278}, "sites": [["Ba", "2c", "1/3", "2/3", 0], ["Pt", "3g", 0.3661, 0, 0.5], ["Zn", "3f", 0.1854, 0, 0], ["Zn", "3g", 0.7124, 0, 0.5]], "relaxed_in": "r²SCAN", "starting_structure": "a calculated one from the Alexandria database"}, "values": {"filled_shells": {"Ba 5p": {"electrons_per_atom": 6.0, "centre_eV": -13.35, "lower_mark_eV": -13.5, "upper_mark_eV": -12.5}, "Pt 5d": {"electrons_per_atom": 9.5, "centre_eV": -3.02, "lower_mark_eV": -4.4, "upper_mark_eV": -2.0}, "Zn 3d": {"electrons_per_atom": 10.0, "centre_eV": -7.39, "lower_mark_eV": -7.9, "upper_mark_eV": -7.0}}, "states_at_the_fermi_level_per_eV_per_atom": 0.38, "mean_states_per_eV_per_atom_in_ranges_from_the_fermi_level": {"−1.5 to 0 eV": 0.35, "−0.3 to 0 eV": 0.33, "0 to 0.3 eV": 0.39, "0 to 1.5 eV": 0.48}, "shares_at_the_fermi_level_percent": {"Ba 5d": 25, "Pt 5d": 13, "Zn 3d": 1, "the rest": 62}, "states_at_the_fermi_level_per_eV_per_atom_of_its_element": {"Ba 5d": 0.51, "Pt 5d": 0.17, "Zn 3d": 0.006}}, "ground_state": {"method": "r²SCAN", "program": "our DFT code", "energy_above_hull_meV_per_atom": 89, "magnetic_order": "none"}, "notes_on_the_results": {"notes": ["Within 1.5 eV of the Fermi level the density of states, per eV and atom and averaged over about 0.1 eV, is highest (0.66) at +1.25 eV. Within 1.5 eV of the Fermi level it is lowest (0.27) at −0.75 eV.", "The rest of the states lies in shells that aren't named, such as most elements' outer s, or in no orbital, as between the atoms. At the Fermi level it is so large that the named shells are a poor description. Most metals' empty p shells aren't projected on, so their neighbours' counts and shares take in part of that weight."]}, "run_times": {"this_property": ["Our DFT code, r²SCAN single point with density of states, 2 runs (11 atoms, 200 k-points, 1,500-point k-mesh for the density of states): 17 to 26 s each on 16 vCPUs (AMD EPYC).", "Of these, the runs added for the analysis of the shells (methods run: r²SCAN) used 6.9 vCPU-minutes.", "Of these, the runs added for the analysis of the Fermi level (methods run: r²SCAN) used 4.5 vCPU-minutes.", "A calculation may also rest on runs that weren't added for it."]}}